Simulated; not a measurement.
{"guest": "I", "face": "RuAl(100)", "about": "I in place of Ru, from the face inwards. That bears on whether it gathers at the face of a growing film of RuAl, or is buried in it. The face was cut from the crystal with a = 2.99 Å, with Al outermost.", "method": "Plane-wave PAW DFT in VASP 6.6.1, with its usual datasets at 450 eV. rev-vdW-DF2 made the structures, from the proposals of the learned potential PET-MAD. RPBE, BEEF-vdW and r²SCAN+rVV10 are single points on those, with all lengths scaled to each one's own lattice. The face is an ideal one, in a small cell with no other defect, and energies are electronic unless they say otherwise. The slab is Al40Ru32, 11.8 Å thick with its lowest 24 atoms held, in a cell of 0.72 nm² by 25.5 Å. Its k-mesh is 3×3 for structures and 4×4 shifted for energies, which are extrapolated from a Gaussian smearing of 0.2 eV, and have a dipole correction. The slab's runs have no spin, and each state was tested for a magnet from one start in rev-vdW-DF2. Against rev-vdW-DF2's, lengths are +1.0% in RPBE, +0.6% in BEEF-vdW, -0.4% in r²SCAN+rVV10. The guest is counted from HI less ½ H2, in the gas, and the atom that it replaces from solid Ru, which needn't be in equilibrium with this compound.", "search": "One Ru atom was replaced in each of 2 of its planes. At each site, PET-MAD relaxed 32 starts up to 1.5 Å off the site, and DFT the lowest one or two that stayed within 2.4 Å of it and left the other atoms on theirs. Any structure in which whole planes of the film had slid was set aside, even if lower, since these values are for the unfaulted film. The guest may be lower between the atoms, on top of the face, or where a neighbour has filled the site, none of which is sought here, and nor is any barrier.", "known_errors": ["Our check against measurements, mostly quoted ones, had only lone atoms in pure metals, with no halogen and only two on a lattice site. It added the interstitials' zero-point energies. For the deepest H's energy against the enthalpy of solution in the bulk, in 14 cases (H), rev-vdW-DF2 was off by a mean 0.11 eV (24% of their mean size), and by 21% in the changes between them, which met our mark. The first figure is 42% in RPBE, 52% in BEEF-vdW and 23% in r²SCAN+rVV10. For the face's state against the deepest, beside the enthalpy of segregation, in 15 cases (C, S, Si and H), rev-vdW-DF2 was off by a mean 0.29 eV (23% of their mean size), and by 56% in the changes between them, which missed our mark. The first figure is 25% in RPBE, 25% in BEEF-vdW and 30% in r²SCAN+rVV10. Those on a lattice site were off by 0.70 eV (50%) and 0.75 eV (79%), against measurements that we had marked beforehand as weak.", "In random samples, the differences between a case's states and tops moved by a mean 0.01 eV (1% of their mean size) and at most 0.10 eV, in 174 cases, with two more k-points each way in rev-vdW-DF2. Lone atoms' formation energies then moved by a mean 0.01 eV (1% of their mean size) and at most 0.14 eV, in 171 cases. The Bader charges' grid wasn't tested.", "Our DFT code, a second code with its own datasets, differed on the energies between states and tops by a mean 0.02 eV (1% of their mean size) and at most 0.14 eV, in 122 cases, and in r²SCAN+rVV10 by a mean 0.02 eV (1% of their mean size) and at most 0.15 eV, in 122 cases. It didn't repeat the formation energies.", "On lattice sites, a larger slab moved those differences in rev-vdW-DF2 by a mean 0.11 eV (13% of their mean size) and at most 0.53 eV, in 18 cases, and the formation energies by a mean 0.09 eV (5% of their mean size) and at most 0.59 eV, in 20 cases.", "Between the atoms, a larger slab moved those differences in rev-vdW-DF2 by a mean 0.08 eV (4% of their mean size) and at most 0.37 eV, in 9 cases, and the formation energies by a mean 0.05 eV (4% of their mean size) and at most 0.20 eV, in 9 cases.", "With three times the starts, on the same potential, 1 of 119 states and 1 of 15 tops were new or over 0.05 eV lower."], "sites": [{"site_under_the_outermost_atoms_Å": 1.3, "the_guest_lies": "in the site", "formation_energy_eV": {"rev-vdW-DF2": 4.5, "RPBE": 5.27, "BEEF-vdW": 4.96, "r²SCAN+rVV10": 5.27, "range": "0.77 eV, 15% of their mean size", "signs": "agree"}, "energy_over_that_at_4.3_Å_eV": {"rev-vdW-DF2": 0.83, "RPBE": 0.9, "BEEF-vdW": 0.91, "r²SCAN+rVV10": 1.19, "range": "0.36 eV, 38% of their mean size", "signs": "agree"}, "in_rev-vdW-DF2": {"move_off_the_site_Å": 0.13, "height_over_the_clean_face's_outermost_atoms_Å": -1.39, "nearest_neighbours_Å": {"Ru": [2.77, 2.89, 2.89, 2.91, 2.91], "Al": [2.78, 2.79, 2.79, 2.79, 2.89, 2.89, 2.89, 2.89]}, "bader_charge_e": -0.68, "largest_move_of_a_film_atom_Å": 0.4, "it_and_its_neighbours_Å": "I 0.00 0.00 -1.39; Ru -0.01 0.00 -4.16; Al 2.32 0.00 -2.93; Al -0.01 2.33 -2.93; Al -0.01 -2.33 -2.93; Al -2.33 0.00 -2.93; Al -2.32 0.00 0.33; Al -0.01 2.32 0.33; Al 2.32 0.00 0.34; Al -0.01 -2.32 0.33; Ru 2.03 2.04 -1.15; Ru 2.03 -2.04 -1.15; Ru -2.05 2.04 -1.15; Ru -2.05 -2.05 -1.16"}}, {"site_under_the_outermost_atoms_Å": 4.3, "the_guest_lies": "in the site", "formation_energy_eV": {"rev-vdW-DF2": 3.66, "RPBE": 4.37, "BEEF-vdW": 4.06, "r²SCAN+rVV10": 4.08, "range": "0.71 eV, 18% of their mean size", "signs": "agree"}, "in_rev-vdW-DF2": {"move_off_the_site_Å": 0.05, "height_over_the_clean_face's_outermost_atoms_Å": -4.35, "nearest_neighbours_Å": {"Al": [2.78, 2.78, 2.78, 2.78, 2.88, 2.88, 2.88, 2.88], "Ru": [2.83, 2.92, 2.92, 2.92, 2.92, 3.16]}, "bader_charge_e": -0.67, "largest_move_of_a_film_atom_Å": 0.27, "it_and_its_neighbours_Å": "I 0.00 0.00 -4.35; Al 0.00 2.32 -5.89; Al 2.32 0.00 -5.89; Al -2.32 0.00 -5.89; Al 0.00 -2.32 -5.88; Ru 0.00 0.00 -7.18; Al 0.00 2.29 -2.61; Al -2.29 0.00 -2.61; Al 2.29 0.00 -2.61; Al 0.00 -2.29 -2.61; Ru 2.06 2.06 -4.23; Ru -2.06 2.06 -4.23; Ru 2.06 -2.07 -4.23; Ru -2.06 -2.07 -4.23; Ru 0.00 0.00 -1.20"}}], "doubts": ["Some of these results are doubtful; see the notes after them."], "notes_on_the_results": {"doubts": ["The state at 1.3 Å isn't the lowest that was found. A structure with the guest over 2.4 Å from the site lies 5.19 eV lower, in rev-vdW-DF2 on the structures' mesh, and such structures weren't sought for themselves."]}, "run_times": ["rev-vdW-DF2 single points on a crystal at several volumes in VASP, 2 runs (2 atoms): 370 to 379 s each on 16 vCPUs (AMD EPYC).", "RPBE single points on a crystal at several volumes in VASP, 2 runs (2 atoms): 29 to 45 s each on 16 vCPUs (AMD EPYC).", "BEEF-vdW single points on a crystal at several volumes in VASP, 2 runs (2 atoms): 378 to 384 s each on 16 vCPUs (AMD EPYC).", "r²SCAN+rVV10 single points on a crystal at several volumes in VASP, 2 runs (2 atoms): 96 to 132 s each on 16 vCPUs (AMD EPYC).", "a search with the learned potential PET-MAD, 3 runs (72 atoms): 40 to 81 s each on 16 vCPUs (AMD EPYC, Intel Xeon).", "rev-vdW-DF2 relaxation of a slab in VASP, with the learned potential PET-MAD choosing the steps, 5 runs (72 atoms): 777 to 1,344 s each on 16 vCPUs (AMD EPYC, Intel Xeon).", "rev-vdW-DF2 single point on a slab in VASP, with Bader's charges by critic2, 3 runs (72 atoms): 685 to 1,070 s each on 16 vCPUs (AMD EPYC, Intel Xeon).", "RPBE, BEEF-vdW and r²SCAN+rVV10 single points on a slab in VASP, 3 runs (72 atoms): 2,734 to 5,638 s each on 16 vCPUs (AMD EPYC, Intel Xeon).", "rev-vdW-DF2 test for spin in VASP, 3 runs (72 atoms): 2,038 to 2,160 s each on 16 vCPUs (AMD EPYC, Intel Xeon).", "rev-vdW-DF2 relaxation of a molecule, and its single points in four functionals, in VASP, 2 runs (2 atoms): 132 to 291 s each on 16 vCPUs (AMD EPYC, Intel Xeon)."]}